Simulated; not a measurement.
{"material": "amorphous Sc₀.₇Al₀.₃O₀.₉₁N₀.₃₉ on GaN", "family": "amorphous insulators on GaN and silicon carbide", "design": {"channel": "GaN", "host": "Sc", "guest": "Al", "share": 0.3, "nitrogen": 0.3}, "what": "one cell of amorphous Sc₀.₇Al₀.₃O₀.₉₁N₀.₃₉", "formula": "Al15Sc35N20O45", "method": "Quenched from the melt with the learned potential PET-MAD, which also gave the vibrations, and relaxed with its cell in r²SCAN (our DFT code). The gap with vibrations is from one snapshot, so its difference from the gap at rest is noisy. A gap is at Γ. It passes over one filled level for every 20 anions, and up to as many empty ones that are spread over fewer than ten atoms. The optical permittivity is from r²SCAN in VASP.", "check_against_measurements": {"summary": "Barriers for holes were compared with 18 photoemission values from three groups, mostly of simple oxides on GaN. A change of insulator within one group's values was 0.63 eV off, against 1.03 eV for predicting no change, but among the metal oxides alone it was hardly better than predicting no change. Barriers for electrons failed the same check (1.6 eV off, no better than no change), and oxynitrides, the interface's own dipole and the other properties are unchecked.", "properties": {"barrier for holes": {"bar": "missed, with an error in a change of 0.63 eV, where 0.5 was allowed and predicting no change gives 1.03", "least_change_taken_as_resolved": "0.65 eV"}}, "failed": {"barrier for electrons": "an error in a change of 1.63 eV, against a bar of 0.50 and 1.60 for predicting no change"}}, "known_limit": "Against 12 measured cases on GaN and SiC, ten of this method's conduction edges were within about 0.8 eV, as often high as low. MgO's was about 3 eV too low, and that of an oxide of Al and Ti 1.5 eV too high. So a change in the barrier for electrons between insulators was no better than predicting none.", "caveats": ["By our own rule, a cell is partly crystallised if its cations' strongest Bragg peak is over half a perfect crystal's. Glassy ones have 0.15 to 0.4 of it, and some lie between.", "The hybrid's gaps of these glasses can miss those of real films by about 2 eV either way. Silica's is 9.9 eV against a measured 8.9 (Afanas'ev and Stesmans, 2000), and MgO's barriers on GaN are 2.3 eV for holes and 0.1 for electrons, against a measured 1.2 and 2.8 (Supardan and colleagues, 2019)."], "quench_ps": 13.8, "partly_crystallised": false, "gap_ev": {"r2scan": 2.819, "hse06": 3.66, "dielectric_dependent_pbe0": 4.157, "dielectric_dependent_pbe0_with_vibrations": 3.922}, "cations": {"Al": {"anions_around": 4.2, "median_bond_angstrom": 1.849}, "Sc": {"anions_around": 5.686, "median_bond_angstrom": 2.141}}, "largest_force_left_ev_angstrom": 0.017, "structure_from_learned_potential": {"lattice_angstrom": [[11.337, 0.0, 0.0], [0.0, 11.337, 0.0], [0.0, 0.0, 11.337]], "sites_fractional": [["O", 0.7717, 0.5453, 0.8987], ["O", 0.5977, 0.5454, 0.2162], ["O", 0.2537, 0.3733, 0.0924], ["N", 0.0043, 0.0848, 0.1016], ["Al", 0.3294, 0.1163, 0.394], ["O", 0.1268, 0.2848, 0.9315], ["O", 0.5472, 0.6051, 0.9142], ["Sc", 0.911, 0.0199, 0.4712], ["Sc", 0.6863, 0.2909, 0.1138], ["Al", 0.5646, 0.82, 0.2099], ["N", 0.7242, 0.0767, 0.1324], ["Al", 0.8169, 0.8652, 0.8524], ["Sc", 0.9202, 0.6094, 0.973], ["Sc", 0.3202, 0.4084, 0.7239], ["Al", 0.4725, 0.9478, 0.4506], ["O", 0.2512, 0.5913, 0.2523], ["Al", 0.8041, 0.7681, 0.1313], ["Sc", 0.3058, 0.9261, 0.004], ["Sc", 0.8219, 0.2166, 0.6145], ["Sc", 0.037, 0.0222, 0.7363], ["O", 0.6375, 0.771, 0.0663], ["N", 0.4993, 0.0852, 0.7109], ["O", 0.0054, 0.6572, 0.7791], ["O", 0.2654, 0.7369, 0.4609], ["Sc", 0.4389, 0.5529, 0.2821], ["Sc", 0.7528, 0.369, 0.8298], ["O", 0.0651, 0.502, 0.9396], ["N", 0.1552, 0.4167, 0.4266], ["O", 0.9821, 0.1267, 0.6012], ["N", 0.3294, 0.4963, 0.8836], ["O", 0.7673, 0.3569, 0.2629], ["Al", 0.5701, 0.0774, 0.0914], ["O", 0.8978, 0.369, 0.709], ["Sc", 0.3747, 0.265, 0.1684], ["Sc", 0.6475, 0.0939, 0.3358], ["O", 0.1514, 0.8781, 0.9106], ["Sc", 0.7053, 0.7727, 0.446], ["Sc", 0.1375, 0.7708, 0.7725], ["N", 0.7717, 0.6102, 0.4604], ["O", 0.2655, 0.155, 0.2593], ["O", 0.3233, 0.9545, 0.389], ["N", 0.5153, 0.8511, 0.5783], ["O", 0.7247, 0.514, 0.6807], ["N", 0.5602, 0.3646, 0.792], ["Al", 0.1995, 0.4275, 0.9608], ["Sc", 0.836, 0.469, 0.5476], ["O", 0.1532, 0.3599, 0.6887], ["Sc", 0.1396, 0.5887, 0.4726], ["N", 0.4859, 0.1147, 0.4378], ["N", 0.7737, 0.7928, 0.7078], ["Sc", 0.4009, 0.6658, 0.8348], ["Sc", 0.6506, 0.9582, 0.681], ["Sc", 0.4017, 0.6721, 0.5596], ["Sc", 0.1859, 0.8949, 0.5074], ["O", 0.4341, 0.7418, 0.2472], ["Sc", 0.7556, 0.5509, 0.287], ["O", 0.1992, 0.8847, 0.1481], ["O", 0.5734, 0.1625, 0.962], ["N", 0.8172, 0.2823, 0.9865], ["O", 0.473, 0.538, 0.4597], ["Al", 0.5133, 0.207, 0.8254], ["Al", 0.8962, 0.2863, 0.314], ["O", 0.0673, 0.7101, 0.3566], ["Al", 0.4059, 0.8901, 0.7082], ["O", 0.1834, 0.0998, 0.7805], ["O", 0.8712, 0.842, 0.4568], ["N", 0.8821, 0.7866, 0.9762], ["O", 0.9191, 0.317, 0.4665], ["N", 0.8274, 0.6035, 0.1295], ["N", 0.6778, 0.9459, 0.8738], ["O", 0.2968, 0.9696, 0.6278], ["Sc", 0.0093, 0.9093, 0.0233], ["O", 0.8605, 0.1264, 0.3242], ["Sc", 0.5701, 0.1883, 0.5748], ["Sc", 0.7654, 0.1072, 0.9271], ["Sc", 0.6765, 0.6453, 0.7736], ["Sc", 0.5706, 0.452, 0.615], ["N", 0.7262, 0.07, 0.5352], ["O", 0.5357, 0.1851, 0.1993], ["Al", 0.4927, 0.4513, 0.9106], ["Sc", 0.2556, 0.7624, 0.2782], ["O", 0.2845, 0.5333, 0.5949], ["Al", 0.8701, 0.0388, 0.1868], ["O", 0.2969, 0.0969, 0.016], ["Al", 0.2328, 0.178, 0.903], ["O", 0.9962, 0.5592, 0.5798], ["O", 0.7407, 0.1894, 0.7675], ["O", 0.4967, 0.9392, 0.0926], ["Al", 0.5665, 0.8707, 0.9593], ["Sc", 0.9196, 0.7337, 0.6167], ["O", 0.5074, 0.611, 0.6953], ["Sc", 0.1826, 0.4263, 0.2487], ["O", 0.246, 0.1927, 0.5055], ["N", 0.3679, 0.3835, 0.2943], ["Sc", 0.1377, 0.0375, 0.2252], ["O", 0.6883, 0.3303, 0.5497], ["O", 0.5796, 0.9255, 0.3335], ["Sc", 0.0908, 0.2901, 0.534], ["O", 0.5677, 0.4059, 0.0386], ["Sc", 0.3219, 0.1377, 0.666], ["O", 0.3059, 0.7505, 0.7054], ["O", 0.0134, 0.3258, 0.2173], ["O", 0.3527, 0.2438, 0.8243], ["Sc", 0.3339, 0.393, 0.4655], ["Sc", 0.0296, 0.4772, 0.749], ["Al", 0.979, 0.8327, 0.3343], ["N", 0.0542, 0.8639, 0.6447], ["N", 0.9074, 0.8785, 0.1973], ["O", 0.9154, 0.9966, 0.8634], ["Sc", 0.659, 0.5758, 0.0526], ["O", 0.7017, 0.7537, 0.272], ["N", 0.0681, 0.9671, 0.3816], ["N", 0.4287, 0.848, 0.8742], ["O", 0.4304, 0.3208, 0.5997], ["Sc", 0.9892, 0.262, 0.0498]]}, "structure_after_r2scan": {"lattice_angstrom": [[10.815, 0.098, 0.092], [0.098, 11.502, 0.582], [0.092, 0.582, 11.479]], "sites_fractional": [["O", 0.7766, 0.5424, 0.883], ["O", 0.6165, 0.5104, 0.2026], ["O", 0.2243, 0.4595, 0.1273], ["N", 0.0033, 0.0841, 0.1164], ["Al", 0.3368, 0.1818, 0.3792], ["O", 0.2085, 0.2808, 0.0151], ["O", 0.5407, 0.6011, 0.9137], ["Sc", 0.899, 0.9814, 0.5117], ["Sc", 0.6626, 0.2666, 0.0962], ["Al", 0.5464, 0.8296, 0.2195], ["N", 0.7038, 0.0711, 0.1261], ["Al", 0.8328, 0.8707, 0.849], ["Sc", 0.9331, 0.5989, 0.9531], ["Sc", 0.3463, 0.4305, 0.7183], ["Al", 0.4516, 0.9729, 0.4475], ["O", 0.2873, 0.5773, 0.3488], ["Al", 0.7996, 0.7464, 0.1426], ["Sc", 0.3176, 0.9136, 0.0017], ["Sc", 0.8294, 0.2016, 0.6307], ["Sc", 0.0756, 0.0274, 0.7575], ["O", 0.6717, 0.7559, 0.0335], ["N", 0.5053, 0.1171, 0.7004], ["O", 0.0139, 0.6335, 0.7784], ["O", 0.2556, 0.773, 0.4544], ["Sc", 0.4657, 0.5544, 0.2942], ["Sc", 0.7798, 0.3695, 0.8315], ["O", 0.0481, 0.4475, 0.9291], ["N", 0.1107, 0.4196, 0.4373], ["O", 0.9985, 0.116, 0.6153], ["N", 0.3189, 0.5006, 0.8789], ["O", 0.7247, 0.2808, 0.2668], ["Al", 0.523, 0.0751, 0.0691], ["O", 0.9243, 0.3608, 0.6971], ["Sc", 0.3703, 0.3112, 0.1553], ["Sc", 0.6305, 0.0965, 0.3018], ["O", 0.1684, 0.9023, 0.9023], ["Sc", 0.7133, 0.6783, 0.426], ["Sc", 0.0994, 0.7784, 0.7972], ["N", 0.8145, 0.549, 0.3825], ["O", 0.2194, 0.204, 0.2611], ["O", 0.2961, 0.0146, 0.3946], ["N", 0.4717, 0.8745, 0.5849], ["O", 0.7413, 0.5831, 0.6116], ["N", 0.5812, 0.3967, 0.7892], ["Al", 0.2012, 0.4368, 0.9815], ["Sc", 0.8697, 0.4539, 0.5221], ["O", 0.1873, 0.3533, 0.68], ["Sc", 0.1318, 0.5959, 0.4621], ["N", 0.4952, 0.1296, 0.4255], ["N", 0.7593, 0.7923, 0.7297], ["Sc", 0.3886, 0.6687, 0.8315], ["Sc", 0.6294, 0.9607, 0.6892], ["Sc", 0.397, 0.6968, 0.5537], ["Sc", 0.1791, 0.916, 0.5162], ["O", 0.4283, 0.7256, 0.2211], ["Sc", 0.7959, 0.4669, 0.2443], ["O", 0.2027, 0.8897, 0.151], ["O", 0.5814, 0.1734, 0.9542], ["N", 0.8199, 0.2845, 0.9918], ["O", 0.5303, 0.5999, 0.4541], ["Al", 0.5534, 0.2269, 0.806], ["Al", 0.8685, 0.2312, 0.3273], ["O", 0.0701, 0.7055, 0.3248], ["Al", 0.3688, 0.8921, 0.7142], ["O", 0.1833, 0.1424, 0.818], ["O", 0.8575, 0.8016, 0.46], ["N", 0.9491, 0.7806, 0.9393], ["O", 0.9092, 0.2769, 0.4628], ["N", 0.8417, 0.5929, 0.1127], ["N", 0.6886, 0.958, 0.8712], ["O", 0.2544, 0.9995, 0.6649], ["Sc", 0.0237, 0.9116, 0.0306], ["O", 0.8354, 0.0784, 0.3323], ["Sc", 0.5775, 0.2034, 0.551], ["Sc", 0.7689, 0.0997, 0.936], ["Sc", 0.6677, 0.641, 0.7632], ["Sc", 0.5915, 0.4682, 0.6032], ["N", 0.7365, 0.0679, 0.5706], ["O", 0.494, 0.1711, 0.1799], ["Al", 0.4881, 0.4521, 0.9096], ["Sc", 0.2486, 0.7482, 0.2816], ["O", 0.2776, 0.5513, 0.585], ["Al", 0.8575, 0.0213, 0.1882], ["O", 0.3578, 0.0796, 0.0091], ["Al", 0.2782, 0.1895, 0.9221], ["O", 0.994, 0.5717, 0.5805], ["O", 0.7333, 0.2075, 0.7827], ["O", 0.5075, 0.9169, 0.0823], ["Al", 0.5804, 0.8627, 0.9499], ["Sc", 0.904, 0.7237, 0.6322], ["O", 0.4872, 0.6102, 0.6934], ["Sc", 0.1431, 0.3788, 0.2708], ["O", 0.2556, 0.2194, 0.5109], ["N", 0.3726, 0.3573, 0.3187], ["Sc", 0.1486, 0.0365, 0.2465], ["O", 0.7063, 0.3414, 0.5641], ["O", 0.5388, 0.9296, 0.3253], ["Sc", 0.0844, 0.2762, 0.5544], ["O", 0.5135, 0.3845, 0.0485], ["Sc", 0.3218, 0.1672, 0.6805], ["O", 0.276, 0.76, 0.7137], ["O", 0.9677, 0.3196, 0.2246], ["O", 0.382, 0.2652, 0.8232], ["Sc", 0.307, 0.4094, 0.4711], ["Sc", 0.0567, 0.4717, 0.7343], ["Al", 0.9669, 0.8243, 0.3331], ["N", 0.0222, 0.8707, 0.6521], ["N", 0.8999, 0.8628, 0.1853], ["O", 0.9287, 0.0083, 0.8737], ["Sc", 0.6652, 0.5795, 0.0428], ["O", 0.6823, 0.7514, 0.2594], ["N", 0.0498, 0.9522, 0.3859], ["N", 0.4356, 0.8448, 0.8664], ["O", 0.4473, 0.3543, 0.5858], ["Sc", 0.9946, 0.2595, 0.0587]]}, "run_times": ["r²SCAN and HSE06 on the channel's crystal in our DFT code (4 atoms): 11 s on 16 vCPUs (Intel Xeon).", "melt, quench and vibrations of the glass with PET-MAD, 6 runs (115 atoms): 3,488 to 3,741 s each on 4 vCPUs (AMD EPYC).", "r²SCAN relaxation of the glass in our DFT code, 6 runs (115 atoms): 104 to 946 s each on 16 vCPUs (AMD EPYC, Intel Xeon).", "levels of the glass in our DFT code, once with HSE06 and twice with dielectric-dependent PBE0, 6 runs (115 atoms): 232 to 732 s each on 16 vCPUs (AMD EPYC, Intel Xeon).", "melt and quench of the insulator on the channel with PET-MAD, 10 runs (298 atoms): 1,463 to 2,697 s each on 16 vCPUs (AMD EPYC).", "r²SCAN relaxation of the stack in our DFT code, 10 runs (388 atoms): 318 to 894 s each on 16 vCPUs (AMD EPYC, Intel Xeon)."]}